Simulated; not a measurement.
{"series": "The ions of MCp(CO)(NCMe), in the gas", "what_changes": "the central atom, M", "about": "These values are gathered from the members' own records, and the series may have further members that aren't given here. A pair of members is compared in the methods that have both. The methods disagree on it if two put it in opposite orders, each by more than any stated margin, and it's otherwise too close to tell if one is within that margin. Signs are counted likewise. A percentage is null where the mean size is within the margin. Agreement between methods doesn't show that they're right.", "quantities": [{"quantity": "the vertical ionisation energy, in eV", "methods_and_checks": ["Single points in PySCF, in a triple-zeta basis with diffuse functions (quadruple zeta for CCSD(T)), on ωB97X-D3(BJ) structures, with a shared spin–orbit shift and, unless the value is vertical, zero-point energy. A member may never have been made. The check that follows covers only the members that are marked as within it. On 24 measured vertical ionisation energies of transition metals' compounds (d⁰ and d¹⁰ halides and oxides, metallocenes and two carbonyls), ωB97M-V is off by a mean of 0.22 eV (2.3%), which passes the limit of 5% that was set beforehand, as do its trends."], "members": [{"member": "MnCp(CO)(NCMe)", "note": "MnCp(CO)(NCMe) has 1 further Mn–C contact at a bonding distance (2.03 Å). The methods disagree on the spin of MnCp(CO)(NCMe): the singlet is lower in B2GP-PLYP-D3(BJ), by up to 0.51 eV. The relaxed MnCp(CO)(NCMe) is taken as the triplet in every method. In the reference determinant of B2GP-PLYP-D3(BJ), MnCp(CO)(NCMe)⁺ at the neutral's structure is a mixture of spins (⟨S²⟩ is 4.25, against 3.75 for a pure quartet), which makes B2GP-PLYP-D3(BJ) less sure. Its own record has more doubts.", "ωB97M-V": 6.78, "PBE0-D3(BJ)": 6.8, "r²SCAN-D4": 6.97, "B2GP-PLYP-D3(BJ)": 6.72}, {"member": "CoCp(CO)(NCMe)", "note": "The double hybrid lies 0.72 eV outside the other functionals' range for this value. Either side may be wrong, as where one determinant describes a species badly. In the reference determinant of B2GP-PLYP-D3(BJ), CoCp(CO)(NCMe)⁺ at the neutral's structure is a mixture of spins (⟨S²⟩ is 0.91, against 0.75 for a pure doublet), which makes B2GP-PLYP-D3(BJ) less sure. Its own record has more doubts.", "ωB97M-V": 5.73, "PBE0-D3(BJ)": 5.78, "r²SCAN-D4": 5.97, "B2GP-PLYP-D3(BJ)": 6.7}, {"member": "RhCp(CO)(NCMe)", "ωB97M-V": 6.27, "PBE0-D3(BJ)": 6.27, "r²SCAN-D4": 6.28, "B2GP-PLYP-D3(BJ)": 6.41}, {"member": "IrCp(CO)(NCMe)", "note": "IrCp(CO)(NCMe) has 1 further Ir–C contact at a bonding distance (2.06 Å).", "ωB97M-V": 7.44, "PBE0-D3(BJ)": 7.4, "r²SCAN-D4": 7.36, "B2GP-PLYP-D3(BJ)": 7.49}], "agreement": {"margin": 0.05, "all methods": {"on_each_member's_sign": {"agree": 4, "disagree": 0}, "on_each_pair's_order": {"agree": 4, "disagree": 1, "too_close_to_tell": 1}}, "PBE0-D3(BJ) against ωB97M-V": {"on_each_member's_sign": {"agree": 4, "disagree": 0}, "on_each_pair's_order": {"agree": 6, "disagree": 0}, "mean_difference": 0.0075, "mean_absolute_difference_as_percent_of_the_mean_size": 0.4, "mean_absolute_difference_in_changes_between_members_as_percent_of_their_mean_size": 5.1}, "r²SCAN-D4 against ωB97M-V": {"on_each_member's_sign": {"agree": 4, "disagree": 0}, "on_each_pair's_order": {"agree": 6, "disagree": 0}, "mean_difference": 0.09, "mean_absolute_difference_as_percent_of_the_mean_size": 2.0, "mean_absolute_difference_in_changes_between_members_as_percent_of_their_mean_size": 20.2}, "B2GP-PLYP-D3(BJ) against ωB97M-V": {"on_each_member's_sign": {"agree": 4, "disagree": 0}, "on_each_pair's_order": {"agree": 4, "disagree": 1, "too_close_to_tell": 1}, "mean_difference": 0.275, "mean_absolute_difference_as_percent_of_the_mean_size": 4.7, "mean_absolute_difference_in_changes_between_members_as_percent_of_their_mean_size": 56.4}}}, {"quantity": "the adiabatic ionisation energy, in eV", "methods_and_checks": ["Single points in PySCF, in a triple-zeta basis with diffuse functions (quadruple zeta for CCSD(T)), on ωB97X-D3(BJ) structures, with a shared spin–orbit shift and, unless the value is vertical, zero-point energy. A member may never have been made. Each ion has the lowest form that any start reached. Other isomers weren't searched for, and may lie lower. The check that follows covers only the members that are marked as within it. On 23 measured adiabatic ionisation energies of transition metals' compounds (small oxides, carbonyls, Cp compounds and three monofluorides), ωB97M-V is off by a mean of 0.22 eV (2.9%), which passes the limit of 5% that was set beforehand, as do its trends."], "members": [{"member": "MnCp(CO)(NCMe)", "note": "MnCp(CO)(NCMe) has 1 further Mn–C contact at a bonding distance (2.03 Å). MnCp(CO)(NCMe)⁺ has 1 stretched or broken Mn–C bond (3.24 Å). So this value isn't comparable with an intact ion's. The methods disagree on the spin of MnCp(CO)(NCMe): the singlet is lower in B2GP-PLYP-D3(BJ), by up to 0.51 eV. The relaxed MnCp(CO)(NCMe) is taken as the triplet in every method. The methods disagree on the spin of MnCp(CO)(NCMe)⁺: the quartet is lower in r²SCAN-D4, by up to 0.20 eV. The relaxed MnCp(CO)(NCMe)⁺ is taken as the sextet in every method. Its own record has more doubts.", "ωB97M-V": 5.15, "PBE0-D3(BJ)": 5.43, "r²SCAN-D4": 6.26, "B2GP-PLYP-D3(BJ)": 5.11}, {"member": "CoCp(CO)(NCMe)", "note": "The double hybrid lies 0.76 eV outside the other functionals' range for this value. Either side may be wrong, as where one determinant describes a species badly. The triplet of CoCp(CO)(NCMe) lies too close to its singlet to be sure of its spin. Its own record has more doubts.", "ωB97M-V": 5.5, "PBE0-D3(BJ)": 5.63, "r²SCAN-D4": 5.92, "B2GP-PLYP-D3(BJ)": 6.68}, {"member": "RhCp(CO)(NCMe)", "ωB97M-V": 6.0, "PBE0-D3(BJ)": 6.08, "r²SCAN-D4": 6.15, "B2GP-PLYP-D3(BJ)": 6.23}, {"member": "IrCp(CO)(NCMe)", "note": "IrCp(CO)(NCMe) has 1 further Ir–C contact at a bonding distance (2.06 Å). IrCp(CO)(NCMe)⁺ has 1 stretched or broken Ir–C bond (3.18 Å). So this value isn't comparable with an intact ion's.", "ωB97M-V": 6.1, "PBE0-D3(BJ)": 6.2, "r²SCAN-D4": 6.28, "B2GP-PLYP-D3(BJ)": 6.28}], "agreement": {"margin": 0.05, "all methods": {"on_each_member's_sign": {"agree": 4, "disagree": 0}, "on_each_pair's_order": {"agree": 0, "disagree": 4, "too_close_to_tell": 2}}, "PBE0-D3(BJ) against ωB97M-V": {"on_each_member's_sign": {"agree": 4, "disagree": 0}, "on_each_pair's_order": {"agree": 6, "disagree": 0}, "mean_difference": 0.147, "mean_absolute_difference_as_percent_of_the_mean_size": 2.6, "mean_absolute_difference_in_changes_between_members_as_percent_of_their_mean_size": 18.8}, "r²SCAN-D4 against ωB97M-V": {"on_each_member's_sign": {"agree": 4, "disagree": 0}, "on_each_pair's_order": {"agree": 3, "disagree": 2, "too_close_to_tell": 1}, "mean_difference": 0.465, "mean_absolute_difference_as_percent_of_the_mean_size": 8.2, "mean_absolute_difference_in_changes_between_members_as_percent_of_their_mean_size": 93.1}, "B2GP-PLYP-D3(BJ) against ωB97M-V": {"on_each_member's_sign": {"agree": 4, "disagree": 0}, "on_each_pair's_order": {"agree": 3, "disagree": 2, "too_close_to_tell": 1}, "mean_difference": 0.388, "mean_absolute_difference_as_percent_of_the_mean_size": 7.2, "mean_absolute_difference_in_changes_between_members_as_percent_of_their_mean_size": 110.7}}}, {"quantity": "the adiabatic electron affinity, in eV", "methods_and_checks": ["Single points in PySCF, in a triple-zeta basis with diffuse functions (quadruple zeta for CCSD(T)), on ωB97X-D3(BJ) structures, with a shared spin–orbit shift and, unless the value is vertical, zero-point energy. A member may never have been made. Each ion has the lowest form that any start reached. Other isomers weren't searched for, and may lie lower. The check that follows covers only the members that are marked as within it. On 36 measured adiabatic electron affinities of transition metals' compounds (mostly oxides and carbonyls, with only two halides), ωB97M-V is off by a mean of 0.20 eV (9.8%), which passes the limit of 12% that was set beforehand, as do its trends."], "members": [{"member": "MnCp(CO)(NCMe)", "note": "MnCp(CO)(NCMe) has 1 further Mn–C contact at a bonding distance (2.03 Å). MnCp(CO)(NCMe)⁻ has 1 stretched or broken Mn–N bond (3.32 Å), 1 stretched or broken C–C bond (3.89 Å) and 1 new C–C contact at a bonding distance (1.53 Å). So this value isn't comparable with an intact ion's. That form came from a start with a ligand already split, which anions with most other ligands didn't have. The methods disagree on the form of MnCp(CO)(NCMe)⁻: another is lower in r²SCAN-D4 and B2GP-PLYP-D3(BJ), by up to 0.82 eV. The methods disagree on the spin of MnCp(CO)(NCMe): the singlet is lower in B2GP-PLYP-D3(BJ), by up to 0.51 eV. The relaxed MnCp(CO)(NCMe) is taken as the triplet in every method. Its own record has more doubts.", "ωB97M-V": 1.98, "PBE0-D3(BJ)": 1.72}, {"member": "CoCp(CO)(NCMe)", "note": "CoCp(CO)(NCMe)⁻ has 1 stretched or broken Co–N bond (3.08 Å), 1 stretched or broken C–C bond (3.32 Å), 1 new Co–C contact at a bonding distance (1.91 Å) and 1 new C–C contact at a bonding distance (1.53 Å). So this value isn't comparable with an intact ion's. That form came from a start with a ligand already split, which anions with most other ligands didn't have. The double hybrid lies 0.94 eV outside the other functionals' range for this value. Either side may be wrong, as where one determinant describes a species badly. The triplet of CoCp(CO)(NCMe) lies too close to its singlet to be sure of its spin.", "ωB97M-V": 1.71, "PBE0-D3(BJ)": 1.6, "r²SCAN-D4": 1.41, "B2GP-PLYP-D3(BJ)": 0.47}, {"member": "RhCp(CO)(NCMe)", "note": "RhCp(CO)(NCMe)⁻ has 1 stretched or broken Rh–N bond (3.17 Å), 1 stretched or broken C–C bond (3.30 Å), 1 new Rh–C contact at a bonding distance (2.01 Å) and 1 new C–C contact at a bonding distance (1.52 Å). So this value isn't comparable with an intact ion's. That form came from a start with a ligand already split, which anions with most other ligands didn't have.", "ωB97M-V": 1.23, "PBE0-D3(BJ)": 1.18, "r²SCAN-D4": 1.21, "B2GP-PLYP-D3(BJ)": 0.82}, {"member": "IrCp(CO)(NCMe)", "note": "IrCp(CO)(NCMe) has 1 further Ir–C contact at a bonding distance (2.06 Å). IrCp(CO)(NCMe)⁻ has 1 stretched or broken Ir–N bond (3.16 Å), 1 stretched or broken C–C bond (3.12 Å) and 1 new C–C contact at a bonding distance (1.53 Å). So this value isn't comparable with an intact ion's. That form came from a start with a ligand already split, which anions with most other ligands didn't have.", "ωB97M-V": 1.26, "PBE0-D3(BJ)": 1.11, "r²SCAN-D4": 1.13, "B2GP-PLYP-D3(BJ)": 0.93}]}, {"quantity": "the peak of the total cross section for ionisation by electrons, in Å²", "methods_and_checks": ["The binary-encounter-Bethe (BEB) model, on PySCF's Hartree–Fock orbitals with its threshold moved to DFT's ionisation energy, or on G₀W₀'s levels from ωB97X-D3(BJ). Both have core potentials beyond Ne. On 1 measured peak cross section of a transition metal's compound, BEB on Hartree–Fock's levels is off by 0.30 Å² (2.0%), but that is too few to judge."], "members": [{"member": "MnCp(CO)(NCMe)", "note": "MnCp(CO)(NCMe) has 1 further Mn–C contact at a bonding distance (2.03 Å). The methods disagree on the spin of MnCp(CO)(NCMe): the singlet is lower in B2GP-PLYP-D3(BJ), by up to 0.51 eV. The relaxed MnCp(CO)(NCMe) is taken as the triplet in every method. In the reference determinant of B2GP-PLYP-D3(BJ), MnCp(CO)(NCMe) is a mixture of spins (⟨S²⟩ is 2.78, against 2.00 for a pure triplet), which makes B2GP-PLYP-D3(BJ) less sure.", "BEB on Hartree–Fock's levels": 21.6, "BEB on G₀W₀'s levels": 26.0}, {"member": "CoCp(CO)(NCMe)", "note": "The triplet of CoCp(CO)(NCMe) lies too close to its singlet to be sure of its spin.", "BEB on Hartree–Fock's levels": 23.0, "BEB on G₀W₀'s levels": 27.3}, {"member": "RhCp(CO)(NCMe)", "BEB on Hartree–Fock's levels": 25.8, "BEB on G₀W₀'s levels": 30.7}, {"member": "IrCp(CO)(NCMe)", "note": "IrCp(CO)(NCMe) has 1 further Ir–C contact at a bonding distance (2.06 Å).", "BEB on Hartree–Fock's levels": 24.5, "BEB on G₀W₀'s levels": 29.0}], "agreement": {"BEB on G₀W₀'s levels against BEB on Hartree–Fock's levels": {"on_each_member's_sign": {"agree": 4, "disagree": 0}, "on_each_pair's_order": {"agree": 6, "disagree": 0}, "mean_difference": 4.52, "mean_absolute_difference_as_percent_of_the_mean_size": 19.1, "mean_absolute_difference_in_changes_between_members_as_percent_of_their_mean_size": 13.5}}}, {"quantity": "the mean static electronic polarisability, in Å³", "methods_and_checks": ["ωB97M-V without its VV10 term, in PySCF, with all electrons in x2c-TZVPPall and diffuse functions. The polarisability is the electronic part alone, from the dipole in small static fields. The check that follows covers only the members that are marked as within it. On 16 measured polarisabilities (of hydrides, halides, three metallocenes and OsO4), ωB97M-V is off by a mean of 0.31 Å³ (3.6%), which passes the limit of 6% that was set beforehand, as do its trends."], "members": [{"member": "MnCp(CO)(NCMe)", "note": "MnCp(CO)(NCMe) has 1 further Mn–C contact at a bonding distance (2.03 Å). The methods disagree on the spin of MnCp(CO)(NCMe): the singlet is lower in B2GP-PLYP-D3(BJ), by up to 0.51 eV. The relaxed MnCp(CO)(NCMe) is taken as the triplet in every method. In the reference determinant of B2GP-PLYP-D3(BJ), MnCp(CO)(NCMe) is a mixture of spins (⟨S²⟩ is 2.78, against 2.00 for a pure triplet), which makes B2GP-PLYP-D3(BJ) less sure.", "ωB97M-V": 19.0}, {"member": "CoCp(CO)(NCMe)", "note": "The triplet of CoCp(CO)(NCMe) lies too close to its singlet to be sure of its spin.", "ωB97M-V": 19.7}, {"member": "RhCp(CO)(NCMe)", "ωB97M-V": 20.9}, {"member": "IrCp(CO)(NCMe)", "note": "IrCp(CO)(NCMe) has 1 further Ir–C contact at a bonding distance (2.06 Å).", "ωB97M-V": 19.8}]}]}